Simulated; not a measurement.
{"material": "amorphous In₆₁Ge₂₅Zr₁₄ oxide", "nominal_atomic_percent": {"Ge": 9.28, "In": 22.63, "O": 62.89, "Zr": 5.19}, "how_its_cells_were_made": "The learned potential PET-MAD-S 1.6 cooled 6 melts of about 97 atoms (starting temperature 3500 to 4100 K) at 77 to 89 K/ps, with its pressure corrected to DFT's, to 45% of their starting temperature, and then to 300 K in a few ps. VASP, in r²SCAN+rVV10 without spin, then relaxed each glass's atoms and volume at 0 K. Springs kept the hot anions from pairing. So fast a quench leaves more disorder than a real glass has, and the composition may really crystallise or unmix.", "cell": "Number 2 of 6. One cell's values scatter about the glass's.", "atoms_in_the_cell": {"Ge": 9, "In": 22, "O": 61, "Zr": 5}, "structure": {"method": "A learned potential's quench, last relaxed in r²SCAN+rVV10 by our DFT code.", "cubic_cell_side_angstrom": 10.79, "positions_angstrom": {"Ge": [[0.86, 1.82, 8.47], [7.29, 9.08, 6.62], [2.89, 3.65, 3.61], [2.59, 6.22, 6.63], [9.89, 4.36, 8.0], [3.15, 3.03, 6.7], [3.95, 6.91, 0.11], [6.2, 9.98, 2.09], [9.76, 7.95, 0.55]], "In": [[9.35, 3.81, 2.35], [9.26, 1.67, 5.83], [0.79, 6.77, 2.96], [6.34, 1.07, 7.64], [1.46, 9.05, 5.41], [9.15, 0.42, 0.93], [9.2, 9.31, 3.64], [8.09, 6.2, 4.92], [4.33, 3.81, 9.82], [6.32, 2.26, 2.08], [6.94, 8.71, 9.74], [7.12, 6.69, 1.55], [1.49, 1.97, 0.69], [0.92, 5.13, 10.51], [4.32, 0.58, 10.21], [1.51, 9.51, 10.4], [10.32, 7.37, 7.6], [4.53, 6.48, 3.69], [0.25, 4.67, 5.2], [3.01, 9.37, 2.4], [4.36, 0.17, 4.94], [5.61, 5.79, 7.48]], "O": [[8.38, 10.41, 9.98], [5.65, 10.17, 8.91], [5.44, 1.6, 3.83], [1.97, 4.55, 6.61], [5.55, 3.59, 0.76], [10.37, 1.08, 7.53], [8.52, 3.7, 8.79], [5.85, 10.18, 6.27], [9.39, 5.74, 6.63], [4.14, 6.33, 5.82], [8.31, 7.32, 10.51], [1.77, 5.0, 3.64], [10.63, 8.48, 9.56], [3.02, 5.43, 10.43], [3.0, 2.26, 10.12], [2.77, 7.6, 3.47], [6.32, 8.66, 1.0], [3.31, 9.48, 6.17], [0.13, 9.24, 7.01], [2.29, 1.72, 7.5], [8.19, 10.69, 7.03], [10.38, 2.89, 4.08], [10.31, 3.37, 6.61], [10.49, 9.51, 1.05], [2.48, 2.39, 2.51], [7.37, 2.28, 6.24], [0.48, 3.4, 9.07], [10.66, 5.75, 8.83], [2.74, 8.08, 0.65], [0.33, 3.74, 1.09], [8.23, 2.28, 0.98], [0.51, 0.67, 9.82], [4.94, 7.6, 9.62], [4.9, 6.4, 1.5], [5.61, 0.51, 1.1], [10.16, 0.22, 4.61], [6.05, 7.86, 7.25], [7.51, 3.4, 3.53], [4.49, 4.29, 3.86], [6.07, 5.09, 9.37], [9.8, 5.6, 3.73], [3.06, 10.01, 9.08], [0.24, 6.72, 0.94], [0.05, 1.12, 1.98], [5.85, 2.13, 9.35], [8.1, 4.91, 1.01], [6.58, 6.61, 3.57], [4.63, 2.03, 6.25], [4.15, 4.14, 7.72], [2.86, 7.23, 8.01], [0.31, 8.58, 3.77], [1.12, 6.87, 5.87], [2.64, 0.0, 0.93], [8.88, 7.8, 2.19], [4.97, 9.56, 3.29], [6.65, 5.0, 5.89], [2.34, 10.65, 4.03], [8.13, 8.36, 5.23], [8.39, 8.46, 7.99], [7.79, 10.57, 2.62], [2.38, 2.65, 5.01]], "Zr": [[7.28, 3.75, 10.34], [9.7, 10.17, 8.44], [0.88, 1.32, 3.73], [6.15, 3.23, 4.98], [4.19, 8.87, 7.87]]}}, "density": {"method": "The volume that VASP's r²SCAN+rVV10 gave after the learned potential's quench.", "known_error": "It was 4% from the measured density (root mean square) in 45 oxide glasses and dense films.", "g_per_cm3": 6.1}, "thermal_conductivity": {"method": "Calculated by the harmonic theory of Allen and Feldman, in r²SCAN+rVV10 without spin, by our plane-wave PAW DFT code. That relaxed the cell's atoms again at its volume, to 0.003 eV/Å, and found its force constants by perturbation theory, at 500 eV and Γ. They were interpolated to 4×4×4 wavevectors, with the long-ranged forces of the Born charges. A mode's diffusivity sums its couplings to the others by the heat flux, and we gave that sum's delta function a Gaussian's standard deviation of 1.1 meV, which is four spacings of the lower half of the modes. The modes have Bose–Einstein statistics, and the structure is frozen at every temperature. Anharmonicity, the long free paths of sound waves, any electrons' heat and a film's interfaces are left out.", "known_error": "It usually reads low, and it failed its check on films. For about 55 bulk oxide glasses at room temperature, it gave a median 0.8 of the measured value, and 0.65 to 1.1 for eight in ten. About a quarter of those were measured as diffusivities, which we multiplied by our own heat capacities. For 19 oxide and nitride films the median was 0.8 too, but that range was 0.5 to 1.6, and it predicted the changes between one laboratory's films no better than assuming none. In–Zn and In–Ga–Zn oxides read 0.45 to 0.75, and no oxide of Hf or Zr could be checked. Other temperatures are nearly unchecked, and the cold values can be much lower still, as Si₃N₄'s was at 100 K.", "at_300_k_w_per_m_k": 0.789, "along_x_y_and_z_at_300_k_w_per_m_k": [0.825, 0.778, 0.763], "by_temperature_w_per_m_k": {"100 K": 0.449, "150 K": 0.586, "200 K": 0.679, "250 K": 0.744, "300 K": 0.789, "400 K": 0.844, "500 K": 0.875, "600 K": 0.893}}, "dielectric_response": {"method": "Perturbation theory in r²SCAN+rVV10 by our DFT code, on a shifted 2×2×2 mesh, with the ions' part from the harmonic modes at Γ. One soft mode can dominate that part in a cell.", "known_error": "These weren't themselves checked against measurements. In 356 oxide cells both constants were a median 2% above those of a method in VASP, whose static constant erred by about 25% against measured oxides. That one was 1.6 to 1.8 times too high for five of nine films with much La or Zr, and only 0.4 to 0.6 of the four highest measured constants, those of Nb₂O₅, SrTa₂O₆, LaLuO₃ and a bismuth borate.", "electronic_dielectric_constant": 4.1, "static_dielectric_constant": 15.8, "mean_born_charges_e": {"Ge": 3.55, "In": 3.36, "O": -2.14, "Zr": 4.95}}, "run_times": ["r²SCAN+rVV10 relaxation, perturbation theory with a field and Allen–Feldman sums in our DFT code (97 atoms): 596 s on 16 vCPUs (AMD EPYC)."]}